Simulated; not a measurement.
{"formula": "Ti4TaMn", "space_group": "C2/m", "property": "relaxed structure and formation energy", "method": {"name": "r²SCAN", "program": "dft", "known_error": "On alloys and other crystals with few anions or none in our tests, it missed measured formation enthalpies by 0.05 eV per atom and volumes by 1.5% on average. Its competing phases and elements may have used any of our builds. Put on one zero, their energies agreed within 0.13 meV per atom in nine of ten, but about one magnetic run in fifty ended in another state."}, "notes": ["A learned potential took the relaxation's first steps, and DFT finished it. No distortion of lower symmetry was looked for, except any that an order of spins or orbitals brings, so the crystal may be unstable against one.", "The values with spin–orbit coupling rest on a further run, with no atom moved. All the others leave it out.", "The hull is built from a list of measured and predicted phases of these elements, in the same method. Most of those were relaxed by a learned potential and then loosely by DFT, which in a few left the potential's cell as it was.", "In our tests the cohesive energies of 22 transition metals missed by 0.4 eV per atom on average, and a compound carries its elements' errors in proportion.", "The states at the Fermi level are averaged over about 0.1 eV.", "A label such as Ti1 counts that element's sites, in the structure's order.", "The formation energy is relative to ω-Ti (lower in r²SCAN than its usual form), bcc Ta and antiferromagnetic δ-Mn (lower in r²SCAN than its usual form).", "Our list of phases has no other structure of this formula, so none was compared."], "structure": {"cell": {"a": 9.384, "b": 4.463, "c": 5.443, "beta": 123.55}, "sites": [["Ti", "4i", 0.2936, 0, 0.6519], ["Ti", "4i", 0.3535, 0, 0.1923], ["Ta", "2a", 0, 0, 0], ["Mn", "2c", 0, 0, 0.5]], "relaxed_in": "r²SCAN", "before_relaxation": {"source": "a calculated one from the Alexandria database", "space_group": "C2/m", "cell": {"a": 9.403, "b": 4.473, "c": 5.477, "beta": 123.89}, "sites": [["Ti", "4i", 0.2966, 0, 0.6547], ["Ti", "4i", 0.3518, 0, 0.192], ["Ta", "2a", 0, 0, 0], ["Mn", "2c", 0, 0, 0.5]]}}, "values": {"formation_energy_eV_per_atom": -0.005, "energy_above_hull_meV_per_atom": 40, "cohesive_energy_eV_per_atom": 4.99, "band_gap_eV": 0.0, "states_at_fermi_level_per_eV_per_atom": 0.74, "unenhanced_sommerfeld_coefficient_mJ_per_K2_per_mol_of_atoms": 1.74, "density_g_per_cm3": 7.47, "volume_Å3_per_atom": 15.83, "magnetic_order": "none", "formation_energy_with_spin_orbit_eV_per_atom": -0.009, "band_gap_with_spin_orbit_eV": 0.0, "states_at_fermi_level_with_spin_orbit_per_eV_per_atom": 0.72, "dimensions_of_bonding": 3, "is_polar": false, "nearest_neighbours_Å": {"Ti–Mn": 2.4, "Ta–Mn": 2.72}, "neighbours": {"Ti1": "1 Mn at 2.40 Å, 7 Ti at 2.62 to 2.98 Å and 3 Ta (2 at 2.87 and 1 at 3.06 Å)", "Ti2": "2 Mn at 2.67 Å, 8 Ti at 2.67 to 2.98 Å and 3 Ta (1 at 2.87 and 2 at 3.09 Å)", "Ta": "2 Mn at 2.72 Å and 12 Ti (6 at 2.87, 2 at 3.06 and 4 at 3.09 Å)", "Mn": "6 Ti (2 at 2.40 and 4 at 2.67 Å) and 2 Ta at 2.72 Å"}, "lowest_mixture_of_other_formulas": [{"formula": "Ti", "share_of_atoms": 0.639}, {"formula": "TiTa5Mn6", "space_group": "Cmmm", "share_of_atoms": 0.333, "formation_energy_eV_per_atom": -0.135, "structure_is_from": "Alexandria"}, {"formula": "Ta", "space_group": "P-42_1m", "share_of_atoms": 0.028, "formation_energy_eV_per_atom": -0.01, "lies_below_the_elements_reference": true, "structure_is_from": "the Materials Project"}], "energy_above_that_mixture_meV_per_atom": 40}, "notes_on_the_results": {"notes": ["No lower state came from starting with parallel or opposed spins."]}, "run_times": {"relaxation_and_ground_state": ["The learned potential PET-OMat, first guess at the structure, which DFT may not use (6 atoms): 8 s on 4 vCPUs (AMD EPYC).", "r²SCAN single point, 8 runs (6 atoms): from 11 s (384 k-points, light settings) to 29 s (288 k-points, spin-polarised, light settings) on 4 vCPUs (AMD EPYC), summing to 2.8 min.", "r²SCAN single point, 8 runs (12 atoms, spin-polarised, light settings): from 12 s to 25 s (both of those: 192 k-points) on 16 vCPUs (AMD EPYC), summing to 2.6 min.", "r²SCAN relaxation, 3 runs: from 10 s (6 atoms, 420 k-points, 5 steps) to 52 s (12 atoms, 192 k-points, spin-polarised, 8 steps) on 16 vCPUs (AMD EPYC), summing to 1.8 min.", "r²SCAN single point with band energies (6 atoms, 480 k-points, bands at 614 k-points): 11 s on 16 vCPUs (AMD EPYC).", "r²SCAN single point with density of states (6 atoms, 240 k-points, 1,920-point k-mesh for the density of states): 10 s on 16 vCPUs (AMD EPYC).", "r²SCAN+SOC single point with density of states (6 atoms, 240 k-points, 1,920-point k-mesh for the density of states): 26 s on 16 vCPUs (AMD EPYC).", "Together these used 95 vCPU-minutes."]}}